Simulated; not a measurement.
{"formula": "Y2Rh3Al9", "space_group": "Cmcm", "property": "orbital make-up of the electronic states", "method": {"name": "r²SCAN, with Löwdin's projections of the states", "program": "our DFT code", "known_error": "In our tests on 61 crystals, our DFT code and VASP agreed within 0.05 eV on a centre and 1 point on a share nine times in ten, but another choice of orbitals often changes a share by 10 to 60% of itself, and typically moves a centre by 0.1 eV, or by 0.3 for an early metal's d and 0.7 for a metal's p."}, "notes": ["Our DFT code projects the states on free atoms' orbitals, made orthogonal by Löwdin's method, and our own script averages over energy, so counts and shares are approximate.", "A shell's centre is the mean energy of the middle 80% of its filled states, over all its element's atoms, and its marks are the means around their 10% and 90% points. Its count includes its share of the bonds, so a formally empty shell has one too.", "Energies are from the Fermi level, and states are counted down to −12 eV, or −17 for Y 4d and Al 3p. A shell may have gaps between its marks, so its centre is a mean and needn't be a level. Weight in a distant band can pull a mark far out, and the centre too.", "Densities of states are of both spins, and are converged to about 5%, except beside narrow peaks and in dips. Those at the Fermi level are averaged over about 0.1 eV, so beside a steep edge they take in its tail.", "The rest of the states lies in shells that aren't named, such as most elements' outer s, or in no orbital, as between the atoms. Most metals' empty p shells aren't projected on, so their neighbours' counts and shares take in part of that weight.", "The d shell of Y is wide enough to take in part of the neighbours' states, so its weight in the filled states and at the Fermi level can be too high."], "structure": {"cell": {"a": 12.96, "b": 7.582, "c": 9.431}, "sites": [["Y", "8g", 0.161, 0.167, 0.25], ["Rh", "4a", 0, 0, 0], ["Rh", "8e", 0.3279, 0, 0], ["Al", "4c", 0, 0.87, 0.25], ["Al", "8f", 0, 0.3333, 0.0463], ["Al", "8g", 0.1048, 0.5553, 0.25], ["Al", "16h", 0.1672, 0.1685, 0.5742]], "relaxed_in": "r²SCAN", "starting_structure": "a calculated one from the Materials Project"}, "values": {"filled_shells": {"Y 4d": {"electrons_per_atom": 2.4, "centre_eV": -2.24, "lower_mark_eV": -5.8, "upper_mark_eV": -0.3}, "Rh 4d": {"electrons_per_atom": 8.5, "centre_eV": -2.99, "lower_mark_eV": -4.7, "upper_mark_eV": -1.4}, "Al 3p": {"electrons_per_atom": 2.1, "centre_eV": -3.37, "lower_mark_eV": -7.3, "upper_mark_eV": -0.7}}, "states_at_the_fermi_level_per_eV_per_atom": 0.33, "mean_states_per_eV_per_atom_in_ranges_from_the_fermi_level": {"−1.5 to 0 eV": 0.52, "−0.3 to 0 eV": 0.39, "0 to 0.3 eV": 0.25, "0 to 1.5 eV": 0.19}, "shares_at_the_fermi_level_percent": {"Al 3p": 43, "Y 4d": 28, "Rh 4d": 19, "the rest": 10}, "states_at_the_fermi_level_per_eV_per_atom_of_its_element": {"Y 4d": 0.65, "Rh 4d": 0.29, "Al 3p": 0.22}}, "ground_state": {"method": "r²SCAN", "program": "our DFT code", "energy_above_hull_meV_per_atom": 0, "magnetic_order": "none"}, "notes_on_the_results": {"notes": ["Within 1.5 eV of the Fermi level the density of states, per eV and atom and averaged over about 0.1 eV, is highest (0.64) at −1.20 eV. Within 1.5 eV of the Fermi level it is lowest (0.027) at +1.05 eV."]}, "run_times": {"this_property": ["Our DFT code, r²SCAN single point with density of states (28 atoms, 144 k-points, 700-point k-mesh for the density of states): 57 s on 16 vCPUs (AMD EPYC)."]}}